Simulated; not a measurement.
{"formula": "Ce2ThS5", "space_group": "Pnma", "property": "electric field gradients and quadrupole couplings", "method": {"name": "r²SCAN", "program": "dft", "known_error": "In our tests on 74 crystals, none a known magnet or with a U, 83 quadrupole couplings lay typically 10% from the measured ones, but small ones can be far off, and in four salts with nearly degenerate d orbitals Fe's Mössbauer splittings were mostly 1.6 to 3 times too large."}, "notes": ["The gradients are for atoms at rest. Vzz is the tensor's principal value of largest size. A coupling is the size of eQVzz/h, for the isotope's tabulated quadrupole moment Q (Stone, IAEA, INDC(NDS)-0833, 2021). A site's number counts its element's sites in the structure's order.", "Spin–orbit coupling is left out, which can move the gradients at and beside Ce and Th. In our tests it moved some heavy elements' by next to nothing, and Bi's in Bi₂Se₃ by over half.", "We haven't compared a gradient at Th with measurement, so the known error doesn't cover it.", "The gradients are those of the magnetic state, whose order, uneven filling of the orbitals or slight distortion can give a site a gradient or an asymmetry that the structure's symmetry forbids. Where it makes a site's atoms differ, the largest is given. An NQR line leaves out the hyperfine field of that order, which would split it.", "The remaining notes are on the crystal's structure and ground state.", "r²SCAN leaves the 4f electron of trivalent Ce at the Fermi level, which can make an insulator a metal. A partly filled 4f shell has several states in r²SCAN, and a calculation can end in one that is up to 0.1 eV per atom above the lowest.", "Beside the open 4f shell of trivalent Ce, Eu or Yb, the gap in r²SCAN usually opens at the 4f levels, and was 4 to 8 times too narrow in our tests on five oxides.", "r²SCAN can choose the wrong magnetic order, or give one to a crystal that really has none."], "caution": "The crystal's structure or ground state is in some doubt; see the notes after the results.", "structure": {"cell": {"a": 12.115, "b": 8.309, "c": 7.613}, "sites": [["Ce", "8d", 0.1776, 0.0008, 0.017], ["Th", "4c", 0.009, 0.25, 0.5749], ["S", "4c", 0.0027, 0.25, 0.9573], ["S", "4c", 0.1873, 0.25, 0.3312], ["S", "4c", 0.284, 0.25, 0.8001], ["S", "8d", 0.0995, 0.542, 0.6614]], "relaxed_in": "r²SCAN", "starting_structure": "a calculated one from the Materials Project"}, "values": {"sites": {"Ce": {"Vzz_1e21_V_per_m2": null}, "Th": {"Vzz_1e21_V_per_m2": 14.3, "asymmetry": 0.46, "isotope": "229Th", "quadrupole_coupling_size_MHz": 1072, "highest_NQR_line_MHz": 310}, "S1": {"Vzz_1e21_V_per_m2": -2.71, "asymmetry": 0.31, "Vzz_axis": "along c (towards a neighbouring Th)", "isotope": "33S", "quadrupole_coupling_size_MHz": 4.55, "highest_NQR_line_MHz": 2.31}, "S2": {"Vzz_1e21_V_per_m2": -3.23, "asymmetry": 0.23, "Vzz_axis": "at 21° to its shortest bond (to Th)", "isotope": "33S", "quadrupole_coupling_size_MHz": 5.43, "highest_NQR_line_MHz": 2.74}, "S3": {"Vzz_1e21_V_per_m2": 2.3, "asymmetry": 0.61, "Vzz_axis": "along b", "isotope": "33S", "quadrupole_coupling_size_MHz": 3.87, "highest_NQR_line_MHz": 2.05}, "S4": {"Vzz_1e21_V_per_m2": -2.57, "asymmetry": 0.46, "Vzz_axis": "towards a neighbouring Th", "isotope": "33S", "quadrupole_coupling_size_MHz": 4.31, "highest_NQR_line_MHz": 2.23}}}, "ground_state": {"method": "r²SCAN", "program": "dft", "energy_above_hull_meV_per_atom": 0, "magnetic_order": "ferromagnetic", "kind_of_order_is_decided_in_this_method": false}, "notes_on_the_results": {"notes": ["In 10²¹ V/m², Vzz comes out as +6.34 (asymmetry 0.72) at Ce. That isn't given as a value, since the f shell may be partly filled, and this calculation can't be relied on for which of its orbitals are filled.", "By Löwdin's projections, S1's p orbital along the axis of Vzz holds 1.60 electrons, and the two across it 1.56 each on average; S2's p orbital along the axis of Vzz holds 1.59 electrons, and the two across it 1.57 each on average; S4's p orbital along the axis of Vzz holds 1.56 electrons, and the two across it 1.54 each on average. These counts move charge from anions to cations, so they compare only between sites with like neighbours, and to about 0.03 electron. In our tests an imbalance of under 0.2 electron followed the gradient poorly.", "The remaining notes are on the crystal's structure and ground state.", "The magnetic order is undecided, since the runs disagree on how the lowest states rank."]}, "run_times": {"this_property": ["r²SCAN single point with electric field gradients, stopped by an error (32 atoms, 60 k-points, spin-polarised): 63 min on 16 vCPUs (AMD EPYC).", "r²SCAN single point with electric field gradients (32 atoms, 60 k-points, spin-polarised): 87 min on 16 vCPUs (AMD EPYC).", "r²SCAN single point, stopped by an error (32 atoms, 60 k-points, spin-polarised): 61 min on 16 vCPUs (AMD EPYC).", "r²SCAN single point (32 atoms, 60 k-points, spin-polarised): 83 min on 16 vCPUs (AMD EPYC).", "Together these used 79 vCPU-hours."]}}